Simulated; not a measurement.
{"formula": "MgV3O9", "space_group": "C2/c", "property": "refractive index and optical absorption", "method": {"name": "r²SCAN by independent particles, moved to HSE06's gap, without excitons, local fields, phonons or spin–orbit coupling", "program": "dft", "known_error": "We have no test on magnets, and in our tests on 54 other crystals with direct gaps over 1.2 eV, it missed the refractive index measured below the gap by 3% on average."}, "notes": ["The onsets share the error of HSE06's gap. We have no test on such magnets, and in our tests on 44 magnetic insulators of 3d metals HSE06 missed the measured gap by 0.7 eV on average.", "Coordinates of k are in the reciprocal axes of the conventional cell.", "The remaining notes are on the crystal's structure and ground state.", "Where the moments lie on non-metals, the gap in r²SCAN can be far narrower than a hybrid functional's.", "r²SCAN can choose the wrong magnetic order, or give one to a crystal that really has none."], "caution": "Some of these results are doubtful; see the notes after them.", "values": {"refractive_index_at_long_wavelengths": 2.59, "electronic_permittivity": 7.14, "refractive_index_at_589_nm": 1.26, "refractive_index_at_589_nm_by_polarisation": {"at 53° from c": 0.33, "along b": 1.6, "at 15° from a": 1.84}, "birefringence_at_long_wavelengths": 1.441, "birefringence_at_589_nm": 1.512, "abbe_number": null, "onset_of_direct_absorption_at_1_per_μm_eV": 1.17, "onset_above_band_gap_eV": 0.05, "onset_of_direct_absorption_at_10_per_μm_eV": 1.18, "direct_absorption_at_589_nm_per_μm": 13, "efficiency_of_an_ideal_solar_cell_0.5_μm_thick_by_direct_absorption_percent": 31.4}, "structure": {"cell": {"a": 14.189, "b": 7.21, "c": 10.144, "beta": 127.15}, "sites": [["Mg", "4c", 0.25, 0.25, 0], ["V", "4e", 0, 0.4643, 0.25], ["V", "8f", 0.1231, 0.1031, 0.1823], ["O", "4a", 0, 0, 0], ["O", "8f", 0.0748, 0.3264, 0.2007], ["O", "8f", 0.0932, 0.3878, 0.9023], ["O", "8f", 0.1688, 0.0266, 0.8451], ["O", "8f", 0.2313, 0.131, 0.1689]], "relaxed_in": "r²SCAN", "starting_structure": "a calculated one from the Alexandria database"}, "ground_state": {"method": "r²SCAN", "program": "dft", "energy_above_hull_meV_per_atom": 130, "magnetic_order": "ferromagnetic", "kind_of_order_is_decided_in_this_method": false}, "notes_on_the_results": {"notes": ["Every transition is moved up by 1.01 eV, which makes the least direct gap 1.17 eV, as in HSE06. The band gap in HSE06 is 1.12 eV, and without phonons nothing is absorbed between the two.", "The transition across r²SCAN's least direct gap, at a point near k = (0.06, 0, 0.25), is weak: its Kane energy 2|p|²/m is 0.10 eV, as a mean over polarisations. No transition at that point up to 3.0 eV higher has a mean Kane energy of 1 eV. But absorption is strong just above that gap, so the transition across the least direct gap doesn't describe the edge.", "The polarisations' onsets lie close together: their spread, from where one reaches 1 per μm to where all do, is 0.05 eV.", "Up to 8 eV, the mean ε₂, smoothed, has peaks of 18 at 1.3 eV, 0.55 at 3.4 eV and 4.9 at 5.5 eV.", "Light of 589 nm lies above the direct gap, so the index there is the real part of a complex one, which we haven't tested and which can change fast with the wavelength. The mean index rises by 0.3830 from 656 to 486 nm, for an Abbe number of 0.7, which doesn't count, since the crystal absorbs at or near those wavelengths.", "The mean indices, the absorption, its onsets and the efficiency are from n and k averaged over the three principal polarisations, whose permittivities are the eigenvalues of the complex tensor. The electronic permittivity is the mean of those eigenvalues in the static limit, and so needn't be the mean index squared. At 589 nm the three polarisations have indices of 0.33, 1.60 and 1.84, and coefficients 4πk/λ of 29, 9.3 and 2.1 per μm. Where the polarisations differ much, a real film or powder can be far from their mean, depending on its grains' size and orientation. For the first polarisation, ε₁ is negative, and a flat face would reflect 63% of the light, so the coefficient says how fast light dies away inside the crystal, and not how much of a beam is absorbed. Strong transitions at lower photon energies push at least one polarisation's ε₁ near or below zero there. Local fields and those transitions' lifetimes would move and weaken that resonance, so the values at this wavelength are only rough.", "Sunlight (AM1.5G) offers 43.7 mA/cm² above the band gap of 1.12 eV, of which a film 500 nm thick on a mirror, with no reflection at its front, absorbs 41.2. With only the radiative loss of a perfect absorber with that gap, a film's efficiency would be 31.4%. That is as uncertain as the absorption near the edge.", "The shift exceeds the gap that it corrects, so the strength of the absorption near the edge is uncertain. Where that absorption is strong, the index is uncertain too, even at long wavelengths. In a magnet one shift for all transitions is crude, and those within an ion's own shell, which colour many such crystals, are missing.", "The remaining notes are on the crystal's structure and ground state.", "The magnetic order is undecided, since the lowest states are too close to rank with confidence."]}, "run_times": {"this_property": ["HSE06 single point with band energies (26 atoms, 18 k-points, bands at 7 k-points, spin-polarised): 82 s on 16 vCPUs (AMD EPYC).", "r²SCAN single point with independent-particle optics, 2 runs (26 atoms, 240 k-points, spin-polarised): 4.5 min (1 k-point for the optics, 61 empty bands) and 45 min (115 empty bands) on 16 vCPUs.", "Together these used 14 vCPU-hours."]}}